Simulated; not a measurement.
{"formula": "Li2ZnSiSe4", "space_group": "I-4", "property": "band gap", "method": {"name": "HSE06, without phonons or spin–orbit coupling, but for the values that name the coupling", "program": "dft", "known_error": "In our tests on 150 semiconductors to which it gave 1 to 4 eV, HSE06 missed the measured gap by 0.3 eV on average, and was up to about 1 eV too narrow in ionic ones."}, "notes": ["In our tests on 16 gaps under 4 eV, HSE06 with the coupling was 0.2 eV narrower than measured on average, and it can be 1 eV narrower in an ionic crystal."], "structure": {"cell": {"a": 5.859, "c": 10.593}, "sites": [["Li", "2a", 0, 0, 0], ["Li", "2c", 0, 0.5, 0.25], ["Zn", "2b", 0, 0, 0.5], ["Si", "2d", 0, 0.5, 0.75], ["Se", "8g", 0.2227, 0.2679, 0.6285]], "relaxed_in": "r²SCAN", "starting_structure": "a calculated one, made by putting other elements into a structure from the Materials Project or the Crystallography Open Database and relaxing it with the learned potential PET-OMat"}, "values": {"band_gap_eV": 3.75, "gap_type": "direct", "valence_top_at": "Γ", "conduction_bottom_at": "Γ", "least_direct_gap_eV": 3.75, "band_gap_with_spin_orbit_eV": 3.67}, "ground_state": {"method": "r²SCAN", "program": "dft", "energy_above_hull_meV_per_atom": 0, "band_gap_eV": 3.27, "magnetic_order": "none"}, "notes_on_the_results": {"notes": ["The gap with spin–orbit coupling is HSE06's, less the 0.08 eV that the coupling takes from the gap in r²SCAN on this structure."]}, "run_times": {"this_property": ["HSE06 single point with band energies (8 atoms, 32 k-points, bands at 5 k-points): 9 s on 16 vCPUs (AMD EPYC).", "r²SCAN+SOC single point with band energies (8 atoms, 4×4×4 k-mesh, with a search for the band edges over many further k-points): 14 s on 16 vCPUs (AMD EPYC).", "Together these used 6.1 vCPU-minutes.", "Of these, the runs added for a study of the band edges with spin–orbit coupling (methods run: r²SCAN+SOC) used 3.7 vCPU-minutes.", "A calculation may also rest on runs that weren't added for it."]}}